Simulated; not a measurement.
{"material": "amorphous Al₂Ba₂O₅ on 4H-SiC", "family": "amorphous insulators on GaN and silicon carbide", "design": {"channel": "4H-SiC", "host": "Al", "guest": "Ba", "share": 0.5, "nitrogen": 0}, "what": "one periodic stack of amorphous Al₂Ba₂O₅ and 4H-SiC(0001), with two interfaces", "formula": "Al22Ba22C120H24O67Si120", "method": "Quenched from the melt with the learned potential PET-MAD, and partly relaxed in r²SCAN with the channel's inner planes held. The barriers use this stack's line-up, HSE06 edges for the channel, and dielectric-dependent PBE0 edges for the vibrating glass. The channel is two mirrored halves, whose backs are capped with hydrogen and face each other across a gap.", "check_against_measurements": {"summary": "Barriers for holes were compared with 18 photoemission values from three groups, mostly of simple oxides on GaN. A change of insulator within one group's values was 0.63 eV off, against 1.03 eV for predicting no change, but among the metal oxides alone it was hardly better than predicting no change. Barriers for electrons failed the same check (1.6 eV off, no better than no change), and oxynitrides, the interface's own dipole and the other properties are unchecked.", "properties": {"barrier for holes": {"bar": "missed, with an error in a change of 0.63 eV, where 0.5 was allowed and predicting no change gives 1.03", "least_change_taken_as_resolved": "0.65 eV"}}, "failed": {"barrier for electrons": "an error in a change of 1.63 eV, against a bar of 0.50 and 1.60 for predicting no change"}}, "known_limit": "Against 12 measured cases on GaN and SiC, ten of this method's conduction edges were within about 0.8 eV, as often high as low. MgO's was about 3 eV too low, and that of an oxide of Al and Ti 1.5 eV too high. So a change in the barrier for electrons between insulators was no better than predicting none.", "caveats": ["By our own rule, a cell is partly crystallised if its cations' strongest Bragg peak is over half a perfect crystal's. Glassy ones have 0.15 to 0.4 of it, and some lie between.", "The hybrid's gaps of these glasses can miss those of real films by about 2 eV either way. Silica's is 9.9 eV against a measured 8.9 (Afanas'ev and Stesmans, 2000), and MgO's barriers on GaN are 2.3 eV for holes and 0.1 for electrons, against a measured 1.2 and 2.8 (Supardan and colleagues, 2019)."], "against_photoemission": "This very pair wasn't compared. In the check's Al₂O₃ on 4H-SiC, the insulator's conduction edge over the channel's valence edge is 0.82 eV below one group's measured value, and the barrier for holes is 0.71 eV above one group's measured value. In the check's Al₂Hf₂O₇ on 4H-SiC, the insulator's conduction edge over the channel's valence edge is 0.24 eV below one group's measured value, and the barrier for holes is 1.01 eV above one group's measured value. This design may miss by another amount.", "quench_ps": 13.8, "partly_crystallised": false, "strongest_bragg_peak_of_the_cations": 0.218, "barriers_ev": {"electrons": 1.389, "holes": 1.029}, "r2scan_gap_at_one_k_point_ev": 1.838, "largest_force_left_ev_angstrom": 0.18, "structure_from_learned_potential": {"lattice_angstrom": [[9.228, 5.328, 0.0], [-9.228, 5.328, 0.0], [0.0, 0.0, 49.094]], "sites_fractional": [["Si", 0.9975, 0.5009, 0.5565], ["Si", 0.164, 0.8343, 0.5552], ["Si", 0.9998, 0.0036, 0.5586], ["Si", 0.1665, 0.3427, 0.5618], ["Si", 0.3283, 0.6668, 0.5594], ["Si", 0.3327, 0.1697, 0.5589], ["Si", 0.5053, 0.5031, 0.5584], ["Si", 0.6643, 0.8413, 0.5606], ["Si", 0.499, 0.0005, 0.5578], ["Si", 0.6691, 0.3363, 0.5585], ["Si", 0.8361, 0.6729, 0.5552], ["Si", 0.8363, 0.1683, 0.5568], ["C", 0.1641, 0.6675, 0.5447], ["C", 0.3325, 0.0027, 0.5449], ["C", 0.1667, 0.1736, 0.5475], ["C", 0.3357, 0.5021, 0.547], ["C", 0.4968, 0.8333, 0.546], ["C", 0.5016, 0.3341, 0.5461], ["C", 0.6677, 0.6734, 0.546], ["C", 0.8329, 0.0005, 0.5455], ["C", 0.667, 0.1692, 0.5458], ["C", 0.8312, 0.502, 0.5447], ["C", 0.0003, 0.8382, 0.544], ["C", 0.0023, 0.3367, 0.545], ["Si", 0.1667, 0.6666, 0.5064], ["Si", 0.3334, 0.0006, 0.5066], ["Si", 0.1666, 0.1687, 0.5078], ["Si", 0.3335, 0.4999, 0.5078], ["Si", 0.4994, 0.8329, 0.5073], ["Si", 0.5002, 0.3331, 0.5071], ["Si", 0.6663, 0.6684, 0.5071], ["Si", 0.833, 0.9996, 0.5071], ["Si", 0.6665, 0.1673, 0.5069], ["Si", 0.8325, 0.4997, 0.5063], ["Si", 0.9999, 0.8344, 0.506], ["Si", 0.0013, 0.3337, 0.5068], ["C", 0.1667, 0.5, 0.4942], ["C", 0.3333, 0.8333, 0.4942], ["C", 0.1667, 1.0, 0.4942], ["C", 0.3333, 0.3333, 0.4942], ["C", 0.5, 0.6667, 0.4942], ["C", 0.5, 0.1667, 0.4942], ["C", 0.6667, 0.5, 0.4942], ["C", 0.8333, 0.8333, 0.4942], ["C", 0.6667, 1.0, 0.4942], ["C", 0.8333, 0.3333, 0.4942], ["C", 0.0, 0.6667, 0.4942], ["C", 0.0, 0.1667, 0.4942], ["Si", 0.1667, 0.5, 0.4556], ["Si", 0.3333, 0.8333, 0.4556], ["Si", 0.1667, 1.0, 0.4556], ["Si", 0.3333, 0.3333, 0.4556], ["Si", 0.5, 0.6667, 0.4556], ["Si", 0.5, 0.1667, 0.4556], ["Si", 0.6667, 0.5, 0.4556], ["Si", 0.8333, 0.8333, 0.4556], ["Si", 0.6667, 1.0, 0.4556], ["Si", 0.8333, 0.3333, 0.4556], ["Si", 0.0, 0.6667, 0.4556], ["Si", 0.0, 0.1667, 0.4556], ["C", 0.1667, 0.6667, 0.4428], ["C", 0.3333, 0.0, 0.4428], ["C", 0.1667, 0.1667, 0.4428], ["C", 0.3333, 0.5, 0.4428], ["C", 0.5, 0.8333, 0.4428], ["C", 0.5, 0.3333, 0.4428], ["C", 0.6667, 0.6667, 0.4428], ["C", 0.8333, 0.0, 0.4428], ["C", 0.6667, 0.1667, 0.4428], ["C", 0.8333, 0.5, 0.4428], ["C", 0.0, 0.8333, 0.4428], ["C", 0.0, 0.3333, 0.4428], ["Si", 0.1667, 0.6667, 0.4043], ["Si", 0.3333, 0.0, 0.4043], ["Si", 0.1667, 0.1667, 0.4043], ["Si", 0.3333, 0.5, 0.4043], ["Si", 0.5, 0.8333, 0.4043], ["Si", 0.5, 0.3333, 0.4043], ["Si", 0.6667, 0.6667, 0.4043], ["Si", 0.8333, 0.0, 0.4043], ["Si", 0.6667, 0.1667, 0.4043], ["Si", 0.8333, 0.5, 0.4043], ["Si", 0.0, 0.8333, 0.4043], ["Si", 0.0, 0.3333, 0.4043], ["C", 1.0, 0.5, 0.3916], ["C", 0.1667, 0.8333, 0.3916], ["C", 0.0, 0.0, 0.3916], ["C", 0.1667, 0.3333, 0.3916], ["C", 0.3333, 0.6667, 0.3916], ["C", 0.3333, 0.1667, 0.3916], ["C", 0.5, 0.5, 0.3916], ["C", 0.6667, 0.8333, 0.3916], ["C", 0.5, 1.0, 0.3916], ["C", 0.6667, 0.3333, 0.3916], ["C", 0.8333, 0.6667, 0.3916], ["C", 0.8333, 0.1667, 0.3916], ["Si", 1.0, 0.5, 0.3531], ["Si", 0.1667, 0.8333, 0.3531], ["Si", 0.0, 0.0, 0.3531], ["Si", 0.1667, 0.3333, 0.3531], ["Si", 0.3333, 0.6667, 0.3531], ["Si", 0.3333, 0.1667, 0.3531], ["Si", 0.5, 0.5, 0.3531], ["Si", 0.6667, 0.8333, 0.3531], ["Si", 0.5, 1.0, 0.3531], ["Si", 0.6667, 0.3333, 0.3531], ["Si", 0.8333, 0.6667, 0.3531], ["Si", 0.8333, 0.1667, 0.3531], ["C", 0.1667, 0.6667, 0.3402], ["C", 0.3333, 0.0, 0.3402], ["C", 0.1667, 0.1667, 0.3402], ["C", 0.3333, 0.5, 0.3402], ["C", 0.5, 0.8333, 0.3402], ["C", 0.5, 0.3333, 0.3402], ["C", 0.6667, 0.6667, 0.3402], ["C", 0.8333, 0.0, 0.3402], ["C", 0.6667, 0.1667, 0.3402], ["C", 0.8333, 0.5, 0.3402], ["C", 0.0, 0.8333, 0.3402], ["C", 0.0, 0.3333, 0.3402], ["H", 0.1667, 0.6667, 0.3184], ["H", 0.3333, 0.0, 0.3184], ["H", 0.1667, 0.1667, 0.3184], ["H", 0.3333, 0.5, 0.3184], ["H", 0.5, 0.8333, 0.3184], ["H", 0.5, 0.3333, 0.3184], ["H", 0.6667, 0.6667, 0.3184], ["H", 0.8333, 0.0, 0.3184], ["H", 0.6667, 0.1667, 0.3184], ["H", 0.8333, 0.5, 0.3184], ["H", 0.0, 0.8333, 0.3184], ["H", 0.0, 0.3333, 0.3184], ["Si", 0.0016, 0.4998, 0.9988], ["Si", 0.1656, 0.8327, 0.9964], ["Si", 0.0042, 0.0017, 0.9979], ["Si", 0.1689, 0.338, 0.9995], ["Si", 0.3348, 0.6702, 0.9989], ["Si", 0.3356, 0.1694, 0.0099], ["Si", 0.4995, 0.5033, 0.0007], ["Si", 0.6677, 0.8355, 0.0012], ["Si", 0.5038, 0.0016, 0.9993], ["Si", 0.6694, 0.3357, 0.9991], ["Si", 0.8353, 0.6701, 0.0005], ["Si", 0.8366, 0.1678, 0.9991], ["C", 0.1674, 0.6688, 0.0114], ["C", 0.3346, 0.0002, 0.0119], ["C", 0.168, 0.1702, 0.0128], ["C", 0.334, 0.5029, 0.0124], ["C", 0.5001, 0.8355, 0.0134], ["C", 0.5042, 0.3375, 0.0135], ["C", 0.6669, 0.6678, 0.0134], ["C", 0.8373, 0.0019, 0.0123], ["C", 0.6685, 0.1691, 0.0117], ["C", 0.8347, 0.501, 0.0122], ["C", 0.0031, 0.8358, 0.0119], ["C", 0.0019, 0.334, 0.013], ["Si", 0.1663, 0.6669, 0.0504], ["Si", 0.3332, 0.9982, 0.0517], ["Si", 0.1653, 0.1671, 0.052], ["Si", 0.3331, 0.5012, 0.0511], ["Si", 0.4999, 0.8336, 0.0513], ["Si", 0.5019, 0.335, 0.0524], ["Si", 0.6668, 0.6673, 0.0515], ["Si", 0.8342, 0.0003, 0.0509], ["Si", 0.6677, 0.1672, 0.0508], ["Si", 0.8341, 0.5, 0.0509], ["Si", 0.0004, 0.8333, 0.0506], ["Si", 0.0003, 0.3338, 0.0511], ["C", 0.1667, 0.5, 0.064], ["C", 0.3333, 0.8333, 0.064], ["C", 0.1667, 1.0, 0.064], ["C", 0.3333, 0.3333, 0.064], ["C", 0.5, 0.6667, 0.064], ["C", 0.5, 0.1667, 0.064], ["C", 0.6667, 0.5, 0.064], ["C", 0.8333, 0.8333, 0.064], ["C", 0.6667, 1.0, 0.064], ["C", 0.8333, 0.3333, 0.064], ["C", 0.0, 0.6667, 0.064], ["C", 0.0, 0.1667, 0.064], ["Si", 0.1667, 0.5, 0.1026], ["Si", 0.3333, 0.8333, 0.1026], ["Si", 0.1667, 1.0, 0.1026], ["Si", 0.3333, 0.3333, 0.1026], ["Si", 0.5, 0.6667, 0.1026], ["Si", 0.5, 0.1667, 0.1026], ["Si", 0.6667, 0.5, 0.1026], ["Si", 0.8333, 0.8333, 0.1026], ["Si", 0.6667, 1.0, 0.1026], ["Si", 0.8333, 0.3333, 0.1026], ["Si", 0.0, 0.6667, 0.1026], ["Si", 0.0, 0.1667, 0.1026], ["C", 0.1667, 0.6667, 0.1154], ["C", 0.3333, 0.0, 0.1154], ["C", 0.1667, 0.1667, 0.1154], ["C", 0.3333, 0.5, 0.1154], ["C", 0.5, 0.8333, 0.1154], ["C", 0.5, 0.3333, 0.1154], ["C", 0.6667, 0.6667, 0.1154], ["C", 0.8333, 0.0, 0.1154], ["C", 0.6667, 0.1667, 0.1154], ["C", 0.8333, 0.5, 0.1154], ["C", 0.0, 0.8333, 0.1154], ["C", 0.0, 0.3333, 0.1154], ["Si", 0.1667, 0.6667, 0.1539], ["Si", 0.3333, 0.0, 0.1539], ["Si", 0.1667, 0.1667, 0.1539], ["Si", 0.3333, 0.5, 0.1539], ["Si", 0.5, 0.8333, 0.1539], ["Si", 0.5, 0.3333, 0.1539], ["Si", 0.6667, 0.6667, 0.1539], ["Si", 0.8333, 0.0, 0.1539], ["Si", 0.6667, 0.1667, 0.1539], ["Si", 0.8333, 0.5, 0.1539], ["Si", 0.0, 0.8333, 0.1539], ["Si", 0.0, 0.3333, 0.1539], ["C", 1.0, 0.5, 0.1666], ["C", 0.1667, 0.8333, 0.1666], ["C", 0.0, 0.0, 0.1666], ["C", 0.1667, 0.3333, 0.1666], ["C", 0.3333, 0.6667, 0.1666], ["C", 0.3333, 0.1667, 0.1666], ["C", 0.5, 0.5, 0.1666], ["C", 0.6667, 0.8333, 0.1666], ["C", 0.5, 1.0, 0.1666], ["C", 0.6667, 0.3333, 0.1666], ["C", 0.8333, 0.6667, 0.1666], ["C", 0.8333, 0.1667, 0.1666], ["Si", 1.0, 0.5, 0.2051], ["Si", 0.1667, 0.8333, 0.2051], ["Si", 0.0, 0.0, 0.2051], ["Si", 0.1667, 0.3333, 0.2051], ["Si", 0.3333, 0.6667, 0.2051], ["Si", 0.3333, 0.1667, 0.2051], ["Si", 0.5, 0.5, 0.2051], ["Si", 0.6667, 0.8333, 0.2051], ["Si", 0.5, 1.0, 0.2051], ["Si", 0.6667, 0.3333, 0.2051], ["Si", 0.8333, 0.6667, 0.2051], ["Si", 0.8333, 0.1667, 0.2051], ["C", 0.1667, 0.6667, 0.218], ["C", 0.3333, 0.0, 0.218], ["C", 0.1667, 0.1667, 0.218], ["C", 0.3333, 0.5, 0.218], ["C", 0.5, 0.8333, 0.218], ["C", 0.5, 0.3333, 0.218], ["C", 0.6667, 0.6667, 0.218], ["C", 0.8333, 0.0, 0.218], ["C", 0.6667, 0.1667, 0.218], ["C", 0.8333, 0.5, 0.218], ["C", 0.0, 0.8333, 0.218], ["C", 0.0, 0.3333, 0.218], ["H", 0.1667, 0.6667, 0.2398], ["H", 0.3333, 0.0, 0.2398], ["H", 0.1667, 0.1667, 0.2398], ["H", 0.3333, 0.5, 0.2398], ["H", 0.5, 0.8333, 0.2398], ["H", 0.5, 0.3333, 0.2398], ["H", 0.6667, 0.6667, 0.2398], ["H", 0.8333, 0.0, 0.2398], ["H", 0.6667, 0.1667, 0.2398], ["H", 0.8333, 0.5, 0.2398], ["H", 0.0, 0.8333, 0.2398], ["H", 0.0, 0.3333, 0.2398], ["O", 0.916, 0.2666, 0.8635], ["O", 0.2831, 0.228, 0.9019], ["Ba", 0.7084, 0.2907, 0.913], ["O", 0.9323, 0.8682, 0.7388], ["Al", 0.6666, 0.5128, 0.9534], ["O", 0.6111, 0.0493, 0.8115], ["Al", 0.8744, 0.7402, 0.7126], ["Ba", 0.0922, 0.5708, 0.6945], ["Ba", 0.0354, 0.8569, 0.7813], ["O", 0.851, 0.6768, 0.5898], ["Ba", 0.5702, 0.1538, 0.765], ["Al", 0.8262, 0.3003, 0.609], ["O", 0.2745, 0.1262, 0.7869], ["O", 0.6558, 0.857, 0.5933], ["O", 0.9964, 0.3213, 0.9175], ["Ba", 0.2433, 0.0415, 0.7254], ["Al", 0.1691, 0.2094, 0.779], ["O", 0.9827, 0.0936, 0.7876], ["O", 0.209, 0.5134, 0.882], ["Ba", 0.0761, 0.1686, 0.6442], ["O", 0.3529, 0.6828, 0.9656], ["Al", 0.2901, 0.6207, 0.8532], ["O", 0.7497, 0.7454, 0.6893], ["O", 0.298, 0.1119, 0.8507], ["O", 0.5375, 0.5019, 0.5912], ["O", 0.1917, 0.245, 0.7434], ["Al", 0.5087, 0.8397, 0.9523], ["O", 0.9645, 0.3829, 0.6344], ["O", 0.9845, 0.4893, 0.5898], ["O", 0.9511, 0.5334, 0.8895], ["Al", 0.2984, 0.5515, 0.8055], ["Ba", 0.5468, 0.8659, 0.7018], ["O", 0.2032, 0.0711, 0.6749], ["O", 0.6563, 0.8363, 0.9681], ["Ba", 0.7736, 0.603, 0.8719], ["O", 0.7188, 0.1531, 0.6348], ["O", 0.3681, 0.6828, 0.7804], ["O", 0.2863, 0.8433, 0.6802], ["O", 0.1614, 0.3652, 0.5953], ["Al", 0.84, 0.27, 0.6614], ["O", 0.1572, 0.8446, 0.5894], ["O", 0.6559, 0.3482, 0.9656], ["O", 0.6503, 0.9866, 0.7453], ["O", 0.4382, 0.0813, 0.9034], ["O", 0.8154, 0.329, 0.7354], ["Al", 0.0167, 0.4121, 0.886], ["Al", 0.3317, 0.8139, 0.6474], ["O", 0.3569, 0.7996, 0.8627], ["Al", 0.999, 0.8353, 0.6059], ["O", 0.3224, 0.6631, 0.7242], ["Al", 0.1314, 0.5134, 0.6119], ["Ba", 0.0625, 0.1225, 0.8664], ["Ba", 0.3426, 0.9318, 0.8203], ["O", 0.2406, 0.3723, 0.7976], ["O", 0.3352, 0.1557, 0.5923], ["Ba", 0.8327, 0.8634, 0.9306], ["Ba", 0.9196, 0.1314, 0.7305], ["O", 0.1669, 0.5676, 0.8252], ["Al", 0.3281, 0.995, 0.6023], ["Al", 0.149, 0.8923, 0.6671], ["O", 0.8071, 0.5585, 0.7263], ["Ba", 0.4491, 0.5911, 0.6328], ["O", 0.0005, 0.4821, 0.9659], ["Al", 0.3978, 0.1879, 0.881], ["Al", 0.2638, 0.7094, 0.7549], ["O", 0.1789, 0.8466, 0.964], ["Al", 0.6736, 0.9617, 0.6245], ["Ba", 0.4705, 0.2505, 0.6612], ["O", 0.7062, 0.5947, 0.6383], ["O", 0.5633, 0.3404, 0.8699], ["Ba", 0.3663, 0.4848, 0.9204], ["O", 0.2134, 0.6283, 0.6409], ["O", 0.5151, 0.8161, 0.918], ["O", 0.7887, 0.4446, 0.7858], ["O", 0.3584, 0.4037, 0.6689], ["O", 0.8371, 0.1705, 0.5896], ["O", 0.8355, 0.8864, 0.8786], ["Al", 0.0042, 0.3295, 0.9522], ["O", 0.848, 0.1786, 0.966], ["O", 0.9325, 0.2128, 0.6812], ["Ba", 0.6277, 0.9511, 0.8718], ["O", 0.698, 0.3613, 0.5943], ["O", 0.5294, 0.28, 0.7148], ["O", 0.5022, 0.9919, 0.966], ["O", 0.4851, 0.0002, 0.591], ["Ba", 0.3969, 0.4545, 0.719], ["Ba", 0.6615, 0.8761, 0.7876], ["O", 0.8185, 0.6627, 0.9674], ["O", 0.1644, 0.339, 0.9661], ["O", 0.6631, 0.5351, 0.9192], ["O", 0.5038, 0.4916, 0.9676], ["O", 0.51, 0.8601, 0.6433], ["O", 0.9998, 0.9856, 0.5917], ["O", 0.2872, 0.945, 0.6355], ["O", 0.9932, 0.8296, 0.6413], ["O", 0.0678, 0.5999, 0.755], ["O", 0.0247, 0.0151, 0.9656], ["Al", 0.8069, 0.7699, 0.655], ["O", 0.2883, 0.8841, 0.7609], ["Ba", 0.9177, 0.319, 0.8134], ["Ba", 0.3075, 0.1108, 0.9456], ["Al", 0.8795, 0.4923, 0.7549], ["O", 0.2955, 0.6499, 0.5917], ["O", 0.4216, 0.5949, 0.834], ["Ba", 0.234, 0.7647, 0.9102], ["Ba", 0.4522, 0.3408, 0.8215], ["Al", 0.7181, 0.3747, 0.7116], ["Al", 0.6989, 0.5283, 0.6064], ["O", 0.0253, 0.7759, 0.6927], ["O", 0.7887, 0.9141, 0.6421], ["O", 0.7647, 0.3611, 0.678]]}, "structure_after_r2scan": {"lattice_angstrom": [[9.228, 5.328, 0.0], [-9.228, 5.328, 0.0], [0.0, 0.0, 49.094]], "sites_fractional": [["Si", 0.9968, 0.4983, 0.5568], ["Si", 0.1629, 0.8311, 0.5553], ["Si", 0.9983, 0.0002, 0.5589], ["Si", 0.1658, 0.3393, 0.5617], ["Si", 0.3282, 0.6643, 0.5594], ["Si", 0.3316, 0.1662, 0.5594], ["Si", 0.5051, 0.5002, 0.5584], ["Si", 0.6639, 0.8383, 0.5606], ["Si", 0.4982, 0.9977, 0.5579], ["Si", 0.6685, 0.3321, 0.5584], ["Si", 0.8343, 0.669, 0.5554], ["Si", 0.8363, 0.1663, 0.5566], ["C", 0.1637, 0.6652, 0.5448], ["C", 0.3315, 1.0, 0.545], ["C", 0.1659, 0.1702, 0.5477], ["C", 0.3357, 0.4998, 0.547], ["C", 0.4966, 0.8312, 0.546], ["C", 0.5004, 0.3308, 0.5463], ["C", 0.6671, 0.6709, 0.546], ["C", 0.8326, 0.9983, 0.5455], ["C", 0.6663, 0.1661, 0.5457], ["C", 0.8306, 0.4993, 0.5448], ["C", 0.999, 0.8349, 0.5441], ["C", 0.002, 0.335, 0.5448], ["Si", 0.1665, 0.6662, 0.5066], ["Si", 0.3332, 0.0001, 0.5067], ["Si", 0.1664, 0.1681, 0.508], ["Si", 0.3336, 0.4996, 0.5078], ["Si", 0.4993, 0.8324, 0.5075], ["Si", 0.4999, 0.3323, 0.5073], ["Si", 0.6662, 0.6681, 0.5072], ["Si", 0.8331, 0.9991, 0.5072], ["Si", 0.6662, 0.1667, 0.507], ["Si", 0.8325, 0.4992, 0.5064], ["Si", 0.9996, 0.8339, 0.5062], ["Si", 0.0013, 0.3336, 0.5069], ["C", 0.1667, 0.5, 0.4942], ["C", 0.3333, 0.8333, 0.4942], ["C", 0.1667, 1.0, 0.4942], ["C", 0.3333, 0.3333, 0.4942], ["C", 0.5, 0.6667, 0.4942], ["C", 0.5, 0.1667, 0.4942], ["C", 0.6667, 0.5, 0.4942], ["C", 0.8333, 0.8333, 0.4942], ["C", 0.6667, 1.0, 0.4942], ["C", 0.8333, 0.3333, 0.4942], ["C", 0.0, 0.6667, 0.4942], ["C", 0.0, 0.1667, 0.4942], ["Si", 0.1667, 0.5, 0.4556], ["Si", 0.3333, 0.8333, 0.4556], ["Si", 0.1667, 1.0, 0.4556], ["Si", 0.3333, 0.3333, 0.4556], ["Si", 0.5, 0.6667, 0.4556], ["Si", 0.5, 0.1667, 0.4556], ["Si", 0.6667, 0.5, 0.4556], ["Si", 0.8333, 0.8333, 0.4556], ["Si", 0.6667, 1.0, 0.4556], ["Si", 0.8333, 0.3333, 0.4556], ["Si", 0.0, 0.6667, 0.4556], ["Si", 0.0, 0.1667, 0.4556], ["C", 0.1667, 0.6667, 0.4428], ["C", 0.3333, 0.0, 0.4428], ["C", 0.1667, 0.1667, 0.4428], ["C", 0.3333, 0.5, 0.4428], ["C", 0.5, 0.8333, 0.4428], ["C", 0.5, 0.3333, 0.4428], ["C", 0.6667, 0.6667, 0.4428], ["C", 0.8333, 0.0, 0.4428], ["C", 0.6667, 0.1667, 0.4428], ["C", 0.8333, 0.5, 0.4428], ["C", 0.0, 0.8333, 0.4428], ["C", 0.0, 0.3333, 0.4428], ["Si", 0.1667, 0.6667, 0.4043], ["Si", 0.3333, 0.0, 0.4043], ["Si", 0.1667, 0.1667, 0.4043], ["Si", 0.3333, 0.5, 0.4043], ["Si", 0.5, 0.8333, 0.4043], ["Si", 0.5, 0.3333, 0.4043], ["Si", 0.6667, 0.6667, 0.4043], ["Si", 0.8333, 0.0, 0.4043], ["Si", 0.6667, 0.1667, 0.4043], ["Si", 0.8333, 0.5, 0.4043], ["Si", 0.0, 0.8333, 0.4043], ["Si", 0.0, 0.3333, 0.4043], ["C", 1.0, 0.5, 0.3916], ["C", 0.1667, 0.8333, 0.3916], ["C", 0.0, 0.0, 0.3916], ["C", 0.1667, 0.3333, 0.3916], ["C", 0.3333, 0.6667, 0.3916], ["C", 0.3333, 0.1667, 0.3916], ["C", 0.5, 0.5, 0.3916], ["C", 0.6667, 0.8333, 0.3916], ["C", 0.5, 1.0, 0.3916], ["C", 0.6667, 0.3333, 0.3916], ["C", 0.8333, 0.6667, 0.3916], ["C", 0.8333, 0.1667, 0.3916], ["Si", 1.0, 0.5, 0.3531], ["Si", 0.1667, 0.8333, 0.3531], ["Si", 0.0, 0.0, 0.3531], ["Si", 0.1667, 0.3333, 0.3531], ["Si", 0.3333, 0.6667, 0.3531], ["Si", 0.3333, 0.1667, 0.3531], ["Si", 0.5, 0.5, 0.3531], ["Si", 0.6667, 0.8333, 0.3531], ["Si", 0.5, 1.0, 0.3531], ["Si", 0.6667, 0.3333, 0.3531], ["Si", 0.8333, 0.6667, 0.3531], ["Si", 0.8333, 0.1667, 0.3531], ["C", 0.1667, 0.6667, 0.3402], ["C", 0.3333, 0.0, 0.3402], ["C", 0.1667, 0.1667, 0.3402], ["C", 0.3333, 0.5, 0.3402], ["C", 0.5, 0.8333, 0.3402], ["C", 0.5, 0.3333, 0.3402], ["C", 0.6667, 0.6667, 0.3402], ["C", 0.8333, 0.0, 0.3402], ["C", 0.6667, 0.1667, 0.3402], ["C", 0.8333, 0.5, 0.3402], ["C", 0.0, 0.8333, 0.3402], ["C", 0.0, 0.3333, 0.3402], ["H", 0.1667, 0.6667, 0.3184], ["H", 0.3333, 0.0, 0.3184], ["H", 0.1667, 0.1667, 0.3184], ["H", 0.3333, 0.5, 0.3184], ["H", 0.5, 0.8333, 0.3184], ["H", 0.5, 0.3333, 0.3184], ["H", 0.6667, 0.6667, 0.3184], ["H", 0.8333, 0.0, 0.3184], ["H", 0.6667, 0.1667, 0.3184], ["H", 0.8333, 0.5, 0.3184], ["H", 0.0, 0.8333, 0.3184], ["H", 0.0, 0.3333, 0.3184], ["Si", 0.0004, 0.4977, 0.9988], ["Si", 0.1634, 0.8291, 0.9967], ["Si", 0.0014, 0.9981, 0.998], ["Si", 0.1674, 0.3355, 0.9995], ["Si", 0.334, 0.6678, 0.9987], ["Si", 0.3345, 0.1674, 0.0093], ["Si", 0.4979, 0.5009, 0.0006], ["Si", 0.6671, 0.8335, 0.0011], ["Si", 0.5031, 0.9989, 0.9993], ["Si", 0.6681, 0.3327, 0.9994], ["Si", 0.8327, 0.6666, 1.0], ["Si", 0.8347, 0.1654, 0.9993], ["C", 0.1667, 0.6662, 0.0115], ["C", 0.3336, 0.9983, 0.0118], ["C", 0.1667, 0.1676, 0.0127], ["C", 0.3327, 0.5006, 0.0124], ["C", 0.4995, 0.8332, 0.0133], ["C", 0.5025, 0.335, 0.0135], ["C", 0.6658, 0.6658, 0.0133], ["C", 0.8358, 1.0, 0.0124], ["C", 0.6672, 0.1666, 0.0119], ["C", 0.8338, 0.4993, 0.0122], ["C", 0.0004, 0.8322, 0.0119], ["C", 0.0006, 0.332, 0.0131], ["Si", 0.166, 0.6663, 0.0503], ["Si", 0.333, 0.9981, 0.0516], ["Si", 0.1652, 0.1667, 0.0519], ["Si", 0.3329, 0.5009, 0.0509], ["Si", 0.4999, 0.8333, 0.0512], ["Si", 0.5015, 0.3345, 0.0524], ["Si", 0.6665, 0.667, 0.0513], ["Si", 0.8339, 0.9997, 0.0508], ["Si", 0.6674, 0.1667, 0.0507], ["Si", 0.8341, 0.4997, 0.0507], ["Si", 0.9995, 0.8323, 0.0504], ["Si", 0.0002, 0.3335, 0.051], ["C", 0.1667, 0.5, 0.064], ["C", 0.3333, 0.8333, 0.064], ["C", 0.1667, 1.0, 0.064], ["C", 0.3333, 0.3333, 0.064], ["C", 0.5, 0.6667, 0.064], ["C", 0.5, 0.1667, 0.064], ["C", 0.6667, 0.5, 0.064], ["C", 0.8333, 0.8333, 0.064], ["C", 0.6667, 1.0, 0.064], ["C", 0.8333, 0.3333, 0.064], ["C", 0.0, 0.6667, 0.064], ["C", 0.0, 0.1667, 0.064], ["Si", 0.1667, 0.5, 0.1026], ["Si", 0.3333, 0.8333, 0.1026], ["Si", 0.1667, 1.0, 0.1026], ["Si", 0.3333, 0.3333, 0.1026], ["Si", 0.5, 0.6667, 0.1026], ["Si", 0.5, 0.1667, 0.1026], ["Si", 0.6667, 0.5, 0.1026], ["Si", 0.8333, 0.8333, 0.1026], ["Si", 0.6667, 1.0, 0.1026], ["Si", 0.8333, 0.3333, 0.1026], ["Si", 0.0, 0.6667, 0.1026], ["Si", 0.0, 0.1667, 0.1026], ["C", 0.1667, 0.6667, 0.1154], ["C", 0.3333, 0.0, 0.1154], ["C", 0.1667, 0.1667, 0.1154], ["C", 0.3333, 0.5, 0.1154], ["C", 0.5, 0.8333, 0.1154], ["C", 0.5, 0.3333, 0.1154], ["C", 0.6667, 0.6667, 0.1154], ["C", 0.8333, 0.0, 0.1154], ["C", 0.6667, 0.1667, 0.1154], ["C", 0.8333, 0.5, 0.1154], ["C", 0.0, 0.8333, 0.1154], ["C", 0.0, 0.3333, 0.1154], ["Si", 0.1667, 0.6667, 0.1539], ["Si", 0.3333, 0.0, 0.1539], ["Si", 0.1667, 0.1667, 0.1539], ["Si", 0.3333, 0.5, 0.1539], ["Si", 0.5, 0.8333, 0.1539], ["Si", 0.5, 0.3333, 0.1539], ["Si", 0.6667, 0.6667, 0.1539], ["Si", 0.8333, 0.0, 0.1539], ["Si", 0.6667, 0.1667, 0.1539], ["Si", 0.8333, 0.5, 0.1539], ["Si", 0.0, 0.8333, 0.1539], ["Si", 0.0, 0.3333, 0.1539], ["C", 1.0, 0.5, 0.1666], ["C", 0.1667, 0.8333, 0.1666], ["C", 0.0, 0.0, 0.1666], ["C", 0.1667, 0.3333, 0.1666], ["C", 0.3333, 0.6667, 0.1666], ["C", 0.3333, 0.1667, 0.1666], ["C", 0.5, 0.5, 0.1666], ["C", 0.6667, 0.8333, 0.1666], ["C", 0.5, 1.0, 0.1666], ["C", 0.6667, 0.3333, 0.1666], ["C", 0.8333, 0.6667, 0.1666], ["C", 0.8333, 0.1667, 0.1666], ["Si", 1.0, 0.5, 0.2051], ["Si", 0.1667, 0.8333, 0.2051], ["Si", 0.0, 0.0, 0.2051], ["Si", 0.1667, 0.3333, 0.2051], ["Si", 0.3333, 0.6667, 0.2051], ["Si", 0.3333, 0.1667, 0.2051], ["Si", 0.5, 0.5, 0.2051], ["Si", 0.6667, 0.8333, 0.2051], ["Si", 0.5, 1.0, 0.2051], ["Si", 0.6667, 0.3333, 0.2051], ["Si", 0.8333, 0.6667, 0.2051], ["Si", 0.8333, 0.1667, 0.2051], ["C", 0.1667, 0.6667, 0.218], ["C", 0.3333, 0.0, 0.218], ["C", 0.1667, 0.1667, 0.218], ["C", 0.3333, 0.5, 0.218], ["C", 0.5, 0.8333, 0.218], ["C", 0.5, 0.3333, 0.218], ["C", 0.6667, 0.6667, 0.218], ["C", 0.8333, 0.0, 0.218], ["C", 0.6667, 0.1667, 0.218], ["C", 0.8333, 0.5, 0.218], ["C", 0.0, 0.8333, 0.218], ["C", 0.0, 0.3333, 0.218], ["H", 0.1667, 0.6667, 0.2398], ["H", 0.3333, 0.0, 0.2398], ["H", 0.1667, 0.1667, 0.2398], ["H", 0.3333, 0.5, 0.2398], ["H", 0.5, 0.8333, 0.2398], ["H", 0.5, 0.3333, 0.2398], ["H", 0.6667, 0.6667, 0.2398], ["H", 0.8333, 0.0, 0.2398], ["H", 0.6667, 0.1667, 0.2398], ["H", 0.8333, 0.5, 0.2398], ["H", 0.0, 0.8333, 0.2398], ["H", 0.0, 0.3333, 0.2398], ["O", 0.9096, 0.2343, 0.8632], ["O", 0.2714, 0.1988, 0.9001], ["Ba", 0.7005, 0.2703, 0.9146], ["O", 0.9273, 0.8186, 0.7396], ["Al", 0.661, 0.5033, 0.9532], ["O", 0.6086, 0.0153, 0.8101], ["Al", 0.8621, 0.698, 0.7123], ["Ba", 0.0823, 0.5369, 0.6917], ["Ba", 0.009, 0.7732, 0.7825], ["O", 0.8472, 0.6696, 0.59], ["Ba", 0.5429, 0.0808, 0.7629], ["Al", 0.8197, 0.2863, 0.6099], ["O", 0.2576, 0.0689, 0.7883], ["O", 0.6563, 0.8502, 0.5934], ["O", 0.99, 0.3154, 0.9179], ["Ba", 0.2202, 0.9824, 0.7277], ["Al", 0.1359, 0.1356, 0.7821], ["O", 0.9549, 0.0068, 0.7919], ["O", 0.2006, 0.4846, 0.8802], ["Ba", 0.0828, 0.1571, 0.6444], ["O", 0.3535, 0.6798, 0.9656], ["Al", 0.2905, 0.583, 0.8509], ["O", 0.7415, 0.7174, 0.6902], ["O", 0.29, 0.0633, 0.8513], ["O", 0.5388, 0.4974, 0.5912], ["O", 0.1574, 0.1806, 0.7468], ["Al", 0.509, 0.8351, 0.9522], ["O", 0.9527, 0.3706, 0.6356], ["O", 0.9847, 0.4862, 0.5902], ["O", 0.9352, 0.5031, 0.8854], ["Al", 0.2771, 0.4861, 0.8041], ["Ba", 0.5404, 0.8148, 0.7002], ["O", 0.1865, 0.0415, 0.6782], ["O", 0.6577, 0.8344, 0.968], ["Ba", 0.7553, 0.5745, 0.8716], ["O", 0.7164, 0.1297, 0.6347], ["O", 0.3518, 0.5921, 0.7756], ["O", 0.2762, 0.8212, 0.6802], ["O", 0.1613, 0.3607, 0.5952], ["Al", 0.8333, 0.2434, 0.6618], ["O", 0.1548, 0.8401, 0.5896], ["O", 0.6528, 0.3421, 0.9661], ["O", 0.6428, 0.9321, 0.7447], ["O", 0.4238, 0.0487, 0.9047], ["O", 0.784, 0.2796, 0.7394], ["Al", 0.0079, 0.3871, 0.8846], ["Al", 0.3267, 0.7981, 0.6474], ["O", 0.3727, 0.7646, 0.8601], ["Al", 0.9948, 0.8276, 0.6057], ["O", 0.3156, 0.6157, 0.7204], ["Al", 0.1309, 0.506, 0.611], ["Ba", 0.0584, 0.0918, 0.8604], ["Ba", 0.3332, 0.8892, 0.8194], ["O", 0.19, 0.2954, 0.8023], ["O", 0.3323, 0.1489, 0.5928], ["Ba", 0.8322, 0.858, 0.9302], ["Ba", 0.9059, 0.0764, 0.7278], ["O", 0.1675, 0.5395, 0.8228], ["Al", 0.3257, 0.9879, 0.6027], ["Al", 0.1378, 0.8675, 0.6676], ["O", 0.7998, 0.5167, 0.7254], ["Ba", 0.4407, 0.5671, 0.6332], ["O", 0.9982, 0.4785, 0.966], ["Al", 0.3864, 0.152, 0.8811], ["Al", 0.2579, 0.6475, 0.7526], ["O", 0.1753, 0.8413, 0.9643], ["Al", 0.6689, 0.939, 0.6256], ["Ba", 0.4581, 0.2137, 0.6627], ["O", 0.703, 0.5735, 0.6391], ["O", 0.5516, 0.3017, 0.8693], ["Ba", 0.349, 0.4543, 0.9201], ["O", 0.2104, 0.6115, 0.6408], ["O", 0.5219, 0.8151, 0.9179], ["O", 0.828, 0.4748, 0.7866], ["O", 0.3396, 0.3663, 0.6668], ["O", 0.8405, 0.1691, 0.5892], ["O", 0.8319, 0.8626, 0.8769], ["Al", 0.0004, 0.3257, 0.9525], ["O", 0.8446, 0.1759, 0.9662], ["O", 0.9392, 0.2009, 0.6814], ["Ba", 0.6395, 0.9442, 0.8703], ["O", 0.6958, 0.3516, 0.5941], ["O", 0.5088, 0.2392, 0.7167], ["O", 0.5019, 0.9876, 0.966], ["O", 0.4824, 0.9953, 0.591], ["Ba", 0.3542, 0.3904, 0.7195], ["Ba", 0.6649, 0.8332, 0.7882], ["O", 0.8126, 0.6557, 0.9668], ["O", 0.1609, 0.3343, 0.9661], ["O", 0.6489, 0.5093, 0.9188], ["O", 0.501, 0.4871, 0.9675], ["O", 0.5036, 0.8395, 0.6437], ["O", 0.996, 0.9785, 0.592], ["O", 0.2866, 0.9347, 0.636], ["O", 0.9898, 0.8153, 0.641], ["O", 0.0633, 0.541, 0.7498], ["O", 0.0204, 0.0093, 0.9657], ["Al", 0.804, 0.7467, 0.656], ["O", 0.286, 0.8207, 0.7618], ["Ba", 0.9042, 0.2956, 0.8136], ["Ba", 0.2979, 0.0946, 0.9458], ["Al", 0.8763, 0.4559, 0.7538], ["O", 0.2956, 0.6457, 0.5917], ["O", 0.4045, 0.5315, 0.8321], ["Ba", 0.252, 0.7596, 0.9067], ["Ba", 0.435, 0.2908, 0.8216], ["Al", 0.6972, 0.3297, 0.7137], ["Al", 0.6972, 0.5177, 0.6064], ["O", 0.0074, 0.7374, 0.6906], ["O", 0.7792, 0.8887, 0.644], ["O", 0.7425, 0.3121, 0.6803]]}, "definitions": "The barrier for holes is the channel's valence edge less the insulator's, and that for electrons is the insulator's conduction edge less the channel's. By our own rule, the glass's valence edge passes over one filled level for every 20 anions, which in oxides usually puts it 0.2 to 0.7 eV under the highest, and with nitrogen can put it further. Its conduction edge passes over up to as many empty levels that are spread over fewer than ten atoms.", "run_times": ["r²SCAN and HSE06 on the channel's crystal (8 atoms): 8 s on 16 vCPUs (Intel Xeon).", "melt, quench and vibrations of the glass with PET-MAD, 6 runs (108 atoms): 2,791 to 3,076 s each on 4 vCPUs (AMD EPYC).", "r²SCAN relaxation of the glass in the DFT code, 6 runs (108 atoms): 156 to 1,293 s each on 16 vCPUs (AMD EPYC, Intel Xeon).", "levels of the glass in the DFT code, once with HSE06 and twice with dielectric-dependent PBE0, 6 runs (108 atoms): 213 to 535 s each on 16 vCPUs (AMD EPYC, Intel Xeon).", "melt and quench of the insulator on the channel with PET-MAD, 10 runs (279 atoms): 1,095 to 4,038 s each on 16 vCPUs (AMD EPYC, Intel Xeon).", "r²SCAN relaxation of the stack in the DFT code, 10 runs (375 atoms): 244 to 581 s each on 16 vCPUs (AMD EPYC, Intel Xeon)."]}